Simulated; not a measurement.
{"material": "amorphous SiO₂/largely crystalline HfO₂ with an oxide layer of 75% Sc and 25% Ba", "family": "dipole layers between amorphous silica and largely crystalline hafnia", "design": {"dopant": "Ba", "codopant": "Sc", "share": 75}, "added_cations_1e14_per_cm2": {"Ba": 1.81, "Sc": 5.44}, "method": "Learned potentials made this structure. NEP89 quenched the two films, and PET-MAD relaxed them, and then, with every mass set to 25 u, melted the middle of the stack at 5000 K, held it at 3200 K for 4.5 ps, cooled it to 1400 K in 9 ps and then to 100 K, and relaxed it. r²SCAN at 500 eV (PAW, Γ point, dipole correction) then relaxed it for up to 12 steps, towards 0.12 eV/Å. Atoms tagged 0 stayed where the potentials put them, and those tagged 2 moved as one body. The undoped stacks' and crystalline oxides' values were calculated beforehand in the DFT code, with the same PAW files. A threshold shift is the vacuum step of a blank, which is the same stack with a layer of HfO₂, less this stack's.", "check_against_measurements": "This method missed its check: for six elements, differences between mean shifts were 0.32 V off, where 0.25 was allowed and predicting no change gives 0.44. That supports a large change's direction, and not its size. The other quantities are unchecked. No measured shift was compared for Ba. Measured with Sc alone, in other stacks: −0.05 V for a whole film of its oxide, with fixed charge taken out (Adachi et al., ECS Transactions 11(4), 157, 2007).", "limits": "There is no silicon channel, gate metal or fixed charge, and the layer was put at the interface by hand. The potentials have no explicit long-range electrostatics. PET-MAD's energies favour large dipoles more than r²SCAN's do, so it probably exaggerates differences between layers. The slab's free faces can set its gap. The melt's height is fixed by an assumed volume for each oxide, which the added thickness mostly repeats.", "note": "This is one small glass. Its step scatters from glass to glass by 0.6 to 1.2 V, depending on the layer, so only the mean of many is a prediction. A state's shares are as the DFT code divides it among the atoms, and another division would give other shares.", "zero_of_the_shifts": "The blank only adds HfO₂ to HfO₂, which should shift nothing, yet its vacuum step lies 0.26 ± 0.05 V from that of the stack with no layer, for an unknown cause. So the zero of these shifts is unsure by about that much, and those from the blank were mostly more negative than the measured ones.", "threshold_shift_of_all_cells_V": {"mean": -0.555, "standard_error": 0.081, "cells": 128, "mean_from_the_stack_with_no_layer": -0.291}, "r2SCAN": {"vacuum_step_hafnia_less_silica_eV": 0.061, "slab_gap_eV": 3.818, "highest_filled_state_shares": {"Si": 0.0, "O": 0.95, "Hf": 0.05, "Sc": 0.0, "Ba": 0.0}, "lowest_empty_state_shares": {"Si": 0.02, "O": 0.21, "Hf": 0.02, "Sc": 0.75, "Ba": 0.0}, "threshold_shift_V": -0.682, "largest_force_left_eV_per_angstrom": 0.07, "dopants": {"Ba": {"effective_coordination_number": 6.51, "oxygen_bond_angstrom": 2.766, "share_of_its_oxygens_on_Si": 0.71, "share_of_its_oxygens_on_Hf": 0.36}, "Sc": {"effective_coordination_number": 5.09, "oxygen_bond_angstrom": 2.083, "share_of_its_oxygens_on_Si": 0.42, "share_of_its_oxygens_on_Hf": 0.58}}, "Si_O_Si_bridges": 40, "oxygens_on_one_Si": 16, "O_O_bonds": 0}, "structure_from_the_learned_potentials": {"cell_angstrom": [10.5, 10.5, 29.0], "elements": "Si O O Si Si O O O O Si O O O Si O Si O Si O O O O Si O Si Si Si Si O O Si O O O Si Si Si Si O O O O Si O O O Si O O O O O O O O Si O O O O O O O O O Si O Si O Si O Si O O O Hf O O Hf O Hf Hf Hf O O Hf Hf O Hf O O O Hf O Hf O O O O O Hf Hf O O Hf O Hf O O O O O O Hf Hf O O Hf O O O O O Hf O Hf O O O Hf O Hf O O O Hf Hf O O Hf O O O O O O Sc O O O O Ba O O Sc Sc O Sc O Sc Ba O Sc", "tags": "0111101011101010110111000111001100110100100001010011111111011110001000012122112121212112222112111121222122111121111221221211222222122112121121211111111111111111111", "positions_angstrom": [[6.169, 8.598, 8.521], [1.064, 10.315, 11.339], [9.708, 3.144, 9.744], [10.034, 9.962, 10.969], [7.531, 6.063, 11.664], [3.147, 6.063, 6.761], [2.774, 5.002, 10.737], [7.966, 6.501, 6.018], [5.421, 8.568, 10.024], [6.448, 10.057, 13.851], [2.332, 1.012, 13.309], [3.481, 0.656, 8.181], [5.978, 6.015, 11.936], [1.668, 5.991, 7.452], [5.976, 10.052, 12.294], [1.436, 3.488, 6.152], [2.068, 8.87, 13.439], [2.242, 10.12, 12.433], [7.749, 8.847, 8.712], [1.262, 3.601, 14.059], [5.275, 0.813, 10.221], [1.788, 7.104, 11.698], [9.06, 3.06, 6.498], [9.16, 4.525, 7.142], [2.323, 1.757, 8.369], [9.607, 4.283, 10.88], [0.842, 1.905, 16.777], [1.632, 6.092, 10.451], [2.502, 4.258, 5.139], [5.231, 5.897, 5.361], [8.8, 7.858, 9.436], [9.052, 4.553, 15.953], [0.892, 1.212, 8.89], [1.892, 6.64, 8.931], [5.044, 9.839, 10.989], [1.18, 2.201, 13.051], [6.396, 6.218, 6.505], [1.979, 7.247, 13.338], [6.425, 4.864, 7.442], [9.197, 1.808, 7.531], [7.508, 8.867, 14.088], [5.918, 7.503, 7.361], [6.14, 3.351, 6.866], [2.119, 2.193, 6.816], [5.834, 2.175, 7.935], [3.032, 2.786, 9.418], [3.899, 4.96, 5.789], [3.543, 9.816, 11.517], [10.445, 3.09, 5.558], [4.702, 3.563, 6.116], [2.207, 2.383, 16.02], [1.681, 2.793, 11.615], [0.133, 5.471, 10.519], [9.711, 3.802, 12.407], [5.456, 9.828, 15.084], [3.033, 3.417, 10.928], [4.396, 3.373, 11.787], [9.246, 0.665, 10.119], [7.493, 2.953, 5.983], [3.291, 6.479, 13.951], [8.016, 7.299, 10.73], [10.086, 8.688, 9.935], [9.242, 9.565, 12.3], [9.209, 6.753, 8.349], [0.376, 6.528, 6.531], [5.028, 0.92, 8.6], [7.306, 0.959, 14.017], [9.854, 1.72, 9.014], [5.696, 10.062, 8.1], [9.309, 6.097, 6.901], [1.32, 4.409, 7.512], [2.469, 3.786, 15.209], [7.305, 10.084, 22.043], [9.048, 8.732, 20.193], [2.051, 2.349, 23.809], [5.555, 3.72, 22.333], [7.339, 8.454, 18.154], [10.023, 1.776, 15.911], [3.807, 6.304, 23.436], [2.092, 8.746, 20.117], [2.055, 3.719, 22.336], [7.09, 5.206, 15.825], [9.054, 8.97, 22.336], [9.377, 3.631, 19.952], [5.558, 5.159, 23.859], [8.938, 9.742, 18.352], [0.332, 7.345, 19.729], [7.304, 7.558, 21.852], [0.307, 6.306, 23.436], [0.302, 7.558, 21.851], [9.055, 7.6, 23.809], [5.543, 8.588, 20.241], [2.525, 9.985, 18.533], [5.557, 10.409, 23.859], [2.14, 4.749, 18.44], [1.211, 0.474, 17.395], [7.395, 5.59, 18.123], [5.392, 3.304, 20.153], [2.052, 7.599, 23.811], [8.556, 7.128, 15.704], [2.054, 8.97, 22.337], [7.307, 6.305, 23.435], [3.8, 7.558, 21.853], [8.244, 10.207, 16.487], [0.305, 1.056, 23.434], [0.305, 10.083, 22.045], [0.263, 2.094, 19.825], [0.082, 8.586, 18.064], [4.125, 0.648, 18.514], [0.366, 5.912, 17.973], [0.301, 2.307, 21.849], [3.668, 3.381, 18.162], [9.127, 6.243, 19.806], [9.215, 4.79, 18.333], [7.238, 7.254, 19.762], [9.055, 10.408, 23.859], [3.798, 2.307, 21.85], [3.616, 6.883, 16.29], [0.307, 4.834, 22.046], [2.056, 10.408, 23.86], [2.022, 3.525, 20.153], [5.552, 2.35, 23.805], [2.083, 6.222, 19.845], [3.972, 7.347, 19.732], [2.058, 5.157, 23.861], [3.805, 1.056, 23.434], [9.052, 2.35, 23.805], [3.805, 4.834, 22.046], [5.553, 7.6, 23.807], [9.055, 3.721, 22.333], [6.493, 4.45, 14.093], [7.306, 1.057, 23.432], [3.804, 10.083, 22.046], [1.973, 0.951, 19.908], [5.576, 6.097, 19.921], [5.554, 8.971, 22.335], [3.719, 2.182, 19.762], [7.3, 2.31, 21.849], [9.356, 0.921, 19.212], [9.22, 0.413, 14.72], [9.056, 5.159, 23.859], [2.017, 7.902, 16.027], [7.306, 4.836, 22.043], [3.86, 5.877, 18.06], [8.024, 4.74, 10.79], [2.277, 5.053, 16.21], [5.5, 4.525, 18.595], [10.291, 1.453, 13.299], [10.19, 9.189, 14.91], [3.91, 3.723, 14.577], [0.53, 6.68, 14.003], [4.96, 1.713, 16.132], [6.206, 3.781, 16.856], [3.725, 8.371, 17.935], [9.208, 7.998, 13.566], [7.01, 8.444, 16.105], [0.588, 3.098, 17.932], [9.862, 4.886, 14.083], [8.522, 6.142, 12.987], [0.123, 7.661, 16.2], [6.935, 2.423, 11.872], [5.67, 6.812, 15.911], [4.792, 4.981, 13.175]]}, "structure_after_r2SCAN": {"cell_angstrom": [10.5, 10.5, 29.0], "elements": "Si O O Si Si O O O O Si O O O Si O Si O Si O O O O Si O Si Si Si Si O O Si O O O Si Si Si Si O O O O Si O O O Si O O O O O O O O Si O O O O O O O O O Si O Si O Si O Si O O O Hf O O Hf O Hf Hf Hf O O Hf Hf O Hf O O O Hf O Hf O O O O O Hf Hf O O Hf O Hf O O O O O O Hf Hf O O Hf O O O O O Hf O Hf O O O Hf O Hf O O O Hf Hf O O Hf O O O O O O Sc O O O O Ba O O Sc Sc O Sc O Sc Ba O Sc", "tags": "0111101011101010110111000111001100110100100001010011111111011110001000012122112121212112222112111121222122111121111221221211222222122112121121211111111111111111111", "positions_angstrom": [[6.169, 8.598, 8.521], [1.054, 10.254, 11.295], [9.757, 3.184, 9.628], [10.008, 9.967, 10.967], [7.501, 5.989, 11.574], [3.147, 6.063, 6.761], [2.738, 4.984, 10.773], [7.966, 6.501, 6.018], [5.411, 8.519, 9.987], [6.433, 9.848, 13.761], [2.359, 0.95, 13.199], [3.481, 0.656, 8.181], [5.949, 5.994, 11.829], [1.668, 5.991, 7.452], [5.925, 9.974, 12.233], [1.436, 3.488, 6.152], [2.11, 8.82, 13.406], [2.245, 10.039, 12.364], [7.749, 8.847, 8.712], [1.258, 3.51, 13.871], [5.252, 0.785, 10.214], [1.78, 7.136, 11.644], [9.06, 3.06, 6.498], [9.16, 4.525, 7.142], [2.323, 1.757, 8.369], [9.578, 4.271, 10.791], [0.861, 1.672, 16.542], [1.617, 6.086, 10.445], [2.502, 4.258, 5.139], [5.231, 5.897, 5.361], [8.794, 7.856, 9.433], [9.047, 4.319, 15.739], [0.892, 1.212, 8.89], [1.892, 6.64, 8.931], [5.012, 9.791, 10.933], [1.177, 2.097, 12.899], [6.396, 6.218, 6.505], [1.991, 7.195, 13.292], [6.425, 4.864, 7.442], [9.197, 1.808, 7.531], [7.446, 8.606, 13.882], [5.918, 7.503, 7.361], [6.14, 3.351, 6.866], [2.119, 2.193, 6.816], [5.834, 2.175, 7.935], [3.054, 2.844, 9.325], [3.899, 4.96, 5.789], [3.5, 9.721, 11.399], [10.445, 3.09, 5.558], [4.702, 3.563, 6.116], [2.191, 2.218, 15.771], [1.692, 2.693, 11.474], [0.109, 5.484, 10.522], [9.662, 3.67, 12.27], [5.447, 9.569, 14.986], [3.032, 3.396, 10.858], [4.408, 3.324, 11.677], [9.238, 0.694, 10.134], [7.493, 2.953, 5.983], [3.308, 6.378, 13.809], [8.047, 7.283, 10.744], [10.061, 8.708, 9.921], [9.215, 9.564, 12.295], [9.209, 6.753, 8.349], [0.376, 6.528, 6.531], [5.028, 0.92, 8.6], [7.291, 0.742, 13.96], [9.854, 1.72, 9.014], [5.696, 10.062, 8.1], [9.309, 6.097, 6.901], [1.32, 4.409, 7.512], [2.46, 3.644, 15.023], [7.302, 9.765, 21.803], [9.049, 8.434, 19.96], [2.048, 2.029, 23.568], [5.552, 3.4, 22.093], [7.333, 8.163, 17.937], [10.016, 1.561, 15.718], [3.804, 5.984, 23.196], [2.096, 8.439, 19.869], [2.052, 3.399, 22.095], [7.084, 4.932, 15.617], [9.051, 8.651, 22.096], [9.371, 3.334, 19.726], [5.555, 4.839, 23.619], [8.927, 9.462, 18.148], [0.333, 7.067, 19.502], [7.3, 7.239, 21.612], [0.304, 5.986, 23.196], [0.299, 7.238, 21.611], [9.052, 7.28, 23.569], [5.54, 8.284, 19.995], [2.504, 9.694, 18.274], [5.554, 10.089, 23.618], [2.136, 4.474, 18.23], [1.288, 0.228, 17.075], [7.386, 5.319, 17.891], [5.395, 2.98, 19.896], [2.049, 7.279, 23.571], [8.595, 6.914, 15.482], [2.051, 8.65, 22.097], [7.304, 5.985, 23.195], [3.797, 7.238, 21.612], [8.27, 9.918, 16.278], [0.302, 0.736, 23.193], [0.302, 9.763, 21.805], [0.28, 1.818, 19.594], [0.108, 8.364, 17.858], [4.114, 0.341, 18.272], [0.352, 5.664, 17.766], [0.298, 1.987, 21.609], [3.665, 3.091, 17.924], [9.121, 5.951, 19.596], [9.206, 4.527, 18.142], [7.223, 6.949, 19.534], [9.052, 10.089, 23.619], [3.795, 1.987, 21.61], [3.634, 6.67, 16.117], [0.304, 4.515, 21.806], [2.053, 10.088, 23.62], [2.032, 3.217, 19.92], [5.549, 2.03, 23.564], [2.074, 5.918, 19.635], [3.973, 7.049, 19.512], [2.055, 4.837, 23.621], [3.802, 0.736, 23.194], [9.049, 2.03, 23.565], [3.802, 4.514, 21.806], [5.55, 7.28, 23.567], [9.052, 3.401, 22.093], [6.511, 4.219, 13.847], [7.303, 0.737, 23.192], [3.801, 9.763, 21.806], [1.958, 0.637, 19.643], [5.571, 5.784, 19.704], [5.551, 8.651, 22.095], [3.72, 1.875, 19.52], [7.298, 1.99, 21.609], [9.395, 0.645, 18.95], [9.234, 0.195, 14.531], [9.053, 4.839, 23.619], [2.032, 7.697, 15.81], [7.303, 4.516, 21.803], [3.863, 5.596, 17.848], [7.996, 4.71, 10.648], [2.225, 4.883, 16.031], [5.485, 4.233, 18.366], [10.298, 1.344, 13.14], [10.196, 8.979, 14.736], [3.915, 3.626, 14.429], [0.544, 6.541, 13.864], [4.879, 1.466, 15.937], [6.209, 3.494, 16.61], [3.75, 8.084, 17.709], [9.192, 7.821, 13.411], [7.016, 8.175, 15.919], [0.61, 2.836, 17.716], [9.878, 4.74, 13.944], [8.498, 5.968, 12.884], [0.138, 7.427, 16.017], [6.978, 2.341, 11.903], [5.675, 6.524, 15.678], [4.784, 4.899, 13.038]]}, "run_times": ["melt and quench of 2 cells with the learned potential PET-MAD, 64 runs (163 atoms): 2,089 to 5,390 s each on 4 vCPUs (AMD EPYC, Intel Xeon).", "r²SCAN relaxation, 128 runs (163 atoms): 116 to 1,160 s each on 16 vCPUs (AMD EPYC, Intel Xeon).", "HSE06 single point, 4 runs (163 atoms): 442 to 1,558 s each on 16 vCPUs (AMD EPYC, Intel Xeon)."]}